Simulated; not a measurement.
{"formula": "La2ZrN2Te2", "space_group": "I4/mmm", "property": "electric field gradients and quadrupole couplings", "method": {"name": "r²SCAN", "program": "dft", "known_error": "In our tests on 74 crystals, 83 quadrupole couplings of various elements lay typically 10% from the measured ones, and within 25% four times in five, though small ones can be far off."}, "notes": ["The gradients are for atoms at rest. Vzz is the tensor's principal value of largest size. A coupling is the size of eQVzz/h, for the isotope's tabulated quadrupole moment Q (Stone, IAEA, INDC(NDS)-0833, 2021).", "Spin–orbit coupling is left out, which can move the gradients at and beside Te. In our tests it moved some heavy elements' by next to nothing, and Bi's in Bi₂Se₃ by over half.", "The remaining notes are on the crystal's structure and ground state.", "With spin–orbit coupling a gap in r²SCAN is usually too narrow, so it needn't be nearer the real one than the gap without."], "caution": "The crystal's structure or ground state is in some doubt; see the notes after the results.", "structure": {"cell": {"a": 4.347, "c": 17.021}, "sites": [["La", "4e", 0, 0, 0.3983], ["Zr", "2a", 0, 0, 0], ["N", "4c", 0, 0.5, 0], ["Te", "4e", 0, 0, 0.1768]], "relaxed_in": "r²SCAN", "starting_structure": "a calculated one from the Alexandria database"}, "values": {"sites": {"La": {"Vzz_1e21_V_per_m2": 7.54, "asymmetry": 0.0, "isotope": "139La", "quadrupole_coupling_size_MHz": 37.6, "highest_NQR_line_MHz": 8.05}, "Zr": {"Vzz_1e21_V_per_m2": 27.0, "asymmetry": 0.0, "isotope": "91Zr", "quadrupole_coupling_size_MHz": 115, "highest_NQR_line_MHz": 34.4}, "N": {"Vzz_1e21_V_per_m2": -4.2, "asymmetry": 0.42, "Vzz_axis": "at right angles to c (towards a neighbouring Zr)", "isotope": "14N", "quadrupole_coupling_size_MHz": 2.08, "highest_NQR_line_MHz": 1.78}, "Te": {"Vzz_1e21_V_per_m2": 7.32, "asymmetry": 0.0}}}, "ground_state": {"method": "r²SCAN", "program": "dft", "energy_above_hull_meV_per_atom": 75, "magnetic_order": "none"}, "notes_on_the_results": {"notes": ["By Löwdin's projections, N's p orbital along the axis of Vzz holds 1.50 electrons, and the two across it 1.36 each on average. These counts move charge from anions to cations, so they compare only between sites with like neighbours, and to about 0.03 electron. In our tests an imbalance of under 0.2 electron followed the gradient poorly.", "The remaining notes are on the crystal's structure and ground state.", "Without spin–orbit coupling, a narrow gap in r²SCAN of a compound of Sb, Te, Hg or Tl can be too wide as well as too narrow."]}, "run_times": {"this_property": ["r²SCAN single point with electric field gradients (7 atoms, 243 k-points): 9 s on 4 vCPUs (AMD EPYC).", "r²SCAN single point (7 atoms, 243 k-points): 10 s on 4 vCPUs (AMD EPYC).", "Together these used 76 vCPU-seconds."]}}